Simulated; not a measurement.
{"formula": "Al4CO4", "space_group": "Cmc2_1", "property": "point defect", "of": {"defect": "O on C's site"}, "method": {"name": "HSE06 supercell at one k-point, with the atoms held where r²SCAN left them after a search in PBEsol, and corrected for its size", "program": "VASP 6.6.1, with our DFT code for the band gap and the permittivities, and pydefect 0.10.1 for the correction", "known_error": "This sort of defect wasn't checked systematically, but donors' levels deeper than 0.1 eV were 0.3 eV from measured ones on average, and anion vacancies' 0.5 eV."}, "notes": ["Charges from +2 to −2 were calculated, in a supercell of 72 atoms whose images lie 10.3 Å apart. There, at one mean-value k-point, away from Γ, VASP relaxed 18 defect structures with PBEsol, and then, with r²SCAN, the best at each charge that the defect held. A relaxation stops, often at its first step in the second functional, once it is predicted to gain under 4 meV more in the first or 8 meV in the second, and that gain is counted. One that runs out of steps may have up to 50 meV left. The size correction (after Kumagai and Oba) uses a static permittivity of 5.7 to 6.3 by axis.", "Only the nearest neighbours are listed, so longer bonds may be left out.", "The remaining notes are on the crystal's structure and ground state.", "The gap in r²SCAN is typically 20 to 30% too narrow, by our tests."], "caution": "Some of these results are doubtful; see the notes after them.", "structure": {"cell": {"a": 5.738, "b": 8.539, "c": 9.095}, "sites": [["Al", "4a", 0, 0.0619, 0], ["Al", "4a", 0, 0.3986, 0.0804], ["Al", "8b", 0.2288, 0.3359, 0.7904], ["C", "4a", 0, 0.1952, 0.1747], ["O", "4a", 0, 0.1952, 0.8448], ["O", "4a", 0, 0.4418, 0.7008], ["O", "8b", 0.2449, 0.0652, 0.4661]], "relaxed_in": "r²SCAN", "starting_structure": "a measured one from the Crystallography Open Database"}, "values": {"host_band_gap_eV": 5.18, "stable_charges": [2, 0, -1], "further_charges_may_be_stable": true, "transition_levels": [{"charges": "+2/0", "above_valence_band_eV": 3.0, "below_conduction_band_eV": 2.18}, {"charges": "0/-1", "above_valence_band_eV": 4.98, "below_conduction_band_eV": 0.21}]}, "ground_state": {"method": "r²SCAN", "program": "our DFT code", "energy_above_hull_meV_per_atom": 0, "magnetic_order": "none"}, "notes_on_the_results": {"notes": ["VASP then ran HSE06 on four of the defect's structures and on the perfect cell, with the atoms held. Those are the states that were stable in r²SCAN or might become so, and the hybrid hasn't tested any other charge. The valence-band top is the perfect cell's highest level, moved by r²SCAN's step from its k-point to the true top, and the gap of 5.2 eV is HSE06's by our DFT code.", "As the Fermi level rises through the gap, the defect's charge goes from +2 to 0, then −1. (+2/0) lies 3.00 eV above the valence-band top and 2.18 eV below the conduction-band bottom. It takes more than one electron at once, but there the charge +1 lies 0.04 eV higher, so near that a negative U isn't shown. (0/−1) lies 4.98 eV above the valence-band top and 0.21 eV below the conduction-band bottom.", "Counting from the valence-band top, the study from r²SCAN's energies, in the same gap, has (+2/+1) at 2.99 eV; (+1/0) at 3.03 eV; (0/−1) at 4.96 eV.", "At a charge of +2, it has 4 Al at 1.91 to 2.11 Å, where C had 4 Al at 1.90 to 1.96 Å. At a charge of 0, it has 3 Al at 1.77 to 1.88 Å, where C had 4 Al at 1.90 to 1.96 Å, and lies 1.1 Å off the site. At a charge of −1, with one unpaired electron and 48% of the atoms' spin on two Al, it has 3 Al at 1.75 to 1.91 Å, where C had 4 Al at 1.90 to 1.96 Å, and lies 1.1 Å off the site.", "HSE06 often makes so wide a gap too narrow, by a few tenths of an eV or, in the widest, by over 2 eV, so levels may lie further from one edge or both than is given, and one just inside the true gap may be missed."]}, "run_times": {"this_property": ["Our DFT code, r²SCAN single point (18 atoms, 48 k-points): 21 s on 4 vCPUs (Intel Xeon).", "Our DFT code, HSE06 single point with band energies (18 atoms, 32 k-points, bands at 2 k-points): 55 s on 16 vCPUs (Intel Xeon).", "Our DFT code, r²SCAN single point with band energies (18 atoms, 108 k-points, bands at 4 k-points): 9 s on 4 vCPUs (AMD EPYC).", "Our DFT code, r²SCAN DFPT Γ-point phonons, permittivity and Born charges with their ground state (18 atoms, 48 k-points, further k-points of its own for the field's response): 18 s on 16 vCPUs (AMD EPYC).", "pydefect, finite-size charge corrections, 20 runs: 2 to 3 s each on 4 vCPUs (AMD EPYC), summing to 51 s.", "Its runs, timed or not, include those on the perfect crystal, and the semilocal search for the defect's structures."]}}